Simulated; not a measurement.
{"formula": "CoO", "space_group": "R-3m", "property": "the optical frequencies, with the atoms that move in each", "method": {"name": "lattice dynamics at Γ, starting from the crystal as relaxed in optB86b-vdW", "program": "VASP 6.6.1", "run_in": "optB86b-vdW", "as_run": ["VASP calculated the vibrations at Γ from displacements in optB86b-vdW, for the relaxed crystal, in its magnetic order."], "in_general": "The harmonic frequencies at the zone centre of the primitive cell are calculated in the ground state's own method and magnetic order, for a metal or an insulator. They leave out the longitudinal shift, anharmonicity and the rest of the zone, so they can't show that a crystal is stable. Against 15 or more crystals' measurements, r²SCAN's and HSE06's highest frequency was typically 2 or 3% off, more if soft. Our DFT code gives the force constants, or VASP the forces on displaced atoms, from which our own scripts take them. The scripts impose the crystal's symmetry and the acoustic sum rule, and find the modes.", "caveats": ["The ground state's runs didn't search the filling of the open d or f shell, so a state of lower energy, perhaps with a gap, may have been missed."]}, "notes": ["VASP calculated the vibrations at Γ from displacements in optB86b-vdW, for the relaxed crystal, in its magnetic order."], "values": {"lowest_optical_vibration_at_Γ_in_cm⁻¹": 357, "highest_vibration_at_Γ_without_the_longitudinal_shift_in_cm⁻¹": 377}, "structure": {"cell": {"a": 2.789, "c": 8.003}, "sites": [["Co", "3a", 0, 0, 0], ["O", "3b", 0, 0, 0.5]], "relaxed_in": "optB86b-vdW", "starting_structure": "a measured one from the Crystallography Open Database"}, "notes_on_the_results": {"notes": ["Optical vibrations at Γ in cm⁻¹, each with the element that has the largest share of its kinetic energy: 357 (×2, 79% O), 377 (79% O).", "Each element's frequency in cm⁻¹, if one of its atoms moved in every primitive cell, all in step, with the other atoms held, as a root mean square over sites and directions: Co 168 and O 323. That leaves out the forces between an atom and its own copies, the nearest 2.8 Å away, so an atom that moved alone could be far faster. The root mean square of all the frequencies at Γ, with the three acoustic ones as zero, is 257 cm⁻¹."]}, "run_times": {"this_calculation": ["VASP, optB86b-vdW forces in one displaced cell for Γ phonons, 2 runs (4 atoms, 5,776 k-points, spin-polarised): 9.7 to 12 min each on 16 vCPUs."]}}